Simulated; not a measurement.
{"formula": "AgCl2", "space_group": "C2/m", "property": "electric field gradients and quadrupole couplings", "method": {"name": "r²SCAN+rVV10", "program": "dft", "known_error": "In our tests on 74 crystals, none a known magnet or with a U, 83 quadrupole couplings lay typically 10% from the measured ones, but small ones can be far off, and in four salts with nearly degenerate d orbitals Fe's Mössbauer splittings were mostly 1.6 to 3 times too large."}, "notes": ["The gradients are for atoms at rest. Vzz is the tensor's principal value of largest size. A coupling is the size of eQVzz/h, for the isotope's tabulated quadrupole moment Q (Stone, IAEA, INDC(NDS)-0833, 2021).", "The remaining notes are on the crystal's structure and ground state.", "Without a U, the gap in r²SCAN+rVV10 of a compound with moments on an open d shell can be several times too narrow.", "r²SCAN+rVV10 can choose the wrong magnetic order, or give one to a crystal that really has none."], "caution": "The crystal's structure or ground state is in some doubt; see the notes after the results.", "values": {"sites": {"Ag": {"Vzz_1e21_V_per_m2": -5.25, "asymmetry": 0.23}, "Cl": {"Vzz_1e21_V_per_m2": -14.0, "asymmetry": 0.04, "isotope": "35Cl", "quadrupole_coupling_size_MHz": 27.7, "highest_NQR_line_MHz": 13.8}}}, "structure": {"cell": {"a": 7.164, "b": 3.561, "c": 6.73, "beta": 123.28}, "sites": [["Ag", "2a", 0, 0, 0], ["Cl", "4i", 0.5061, 0, 0.2556]], "relaxed_in": "r²SCAN+rVV10", "starting_structure": "a calculated one, made by putting other elements into a structure from the Materials Project or the Crystallography Open Database and relaxing it with the learned potential PET-OMat"}, "ground_state": {"method": "r²SCAN+rVV10", "program": "dft", "energy_above_hull_meV_per_atom": 7, "magnetic_order": "antiferromagnetic"}, "notes_on_the_results": {"notes": ["Among the atoms of Cl, Vzz lies along 2 different directions.", "By Löwdin's projections, Cl's p orbital along the axis of Vzz holds 1.96 electrons, and the two across it 1.73 each on average. These counts move charge from anions to cations, so they compare only between sites with like neighbours, and to about 0.03 electron. In our tests such counts followed large changes of a gradient, but not always those of about 10%.", "The gradients are those of the magnetic state, whose order, uneven filling of the orbitals or slight distortion can give a site a gradient or an asymmetry that the structure's symmetry forbids. Where it makes a site's atoms differ, the largest is given. Vzz runs from −14.0 to −13.3 at Cl. An NQR line leaves out the hyperfine field of that order, which would split it.", "The remaining notes are on the crystal's structure and ground state.", "Learned potentials relaxed some other structures of this formula and put them higher, and DFT didn't calculate them, so one may still be lower.", "A non-collinear magnetic order, of which none was calculated, is likely to be lower.", "In its magnetic order, a distortion shifts atoms by up to 0.02 Å, which is averaged out in the structure that is given."]}, "run_times": {"this_property": ["r²SCAN+rVV10 single point with electric field gradients (12 atoms, 1,000 k-points, spin-polarised): 2.5 min on 16 vCPUs (Intel Xeon).", "r²SCAN+rVV10 single point (12 atoms, 1,000 k-points, spin-polarised): 4.0 min on 16 vCPUs (Intel Xeon).", "Together these used 1.7 vCPU-hours."]}}